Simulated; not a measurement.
{"formula": "Cs2Tl3NpO6", "space_group": "C2/m", "property": "Bader charges", "method": {"name": "r²SCAN, with Bader's analysis of the density", "program": "our DFT code", "known_error": "In our tests on over 100 crystals, our DFT code's and VASP's mean charges of an element differed by 0.01 e in the median, and by about 0.3 e at most, in perchlorates, where our DFT code's match a calculation with all the electrons."}, "notes": ["Sites are numbered by element in the order of the structure's list, and are given only where an element's atoms differ by 0.05 e or more.", "A Bader charge is not an oxidation state: in a salt it's usually smaller, and in an alloy it also counts how the atoms share the space.", "Our own script averages the atoms' charges, and gives any maximum of the density on a bond between two like atoms of a non-metal or metalloid to those atoms.", "The values leave out spin–orbit coupling.", "The remaining notes are on the crystal's structure and ground state.", "Where empty 5f levels set the gap, that in r²SCAN can be far narrower than a hybrid functional's, and we haven't tested it against measurement.", "With spin–orbit coupling a gap in r²SCAN is usually too narrow, so it needn't be nearer the real one than the gap without."], "values": {"mean_charges_e": {"Cs": 0.84, "Tl": 0.68, "Np": 2.86, "O": -1.09}, "charges_of_unlike_sites_e": {"Tl1": 0.75, "Tl2": 0.64, "O1": -1.16, "O2": -1.06}, "mean_basin_volumes_Å3": {"Cs": 33.9, "Tl": 31.9, "Np": 13.4, "O": 15.3}}, "structure": {"cell": {"a": 6.971, "b": 12.911, "c": 6.358, "beta": 110.04}, "sites": [["Cs", "4g", 0, 0.1762, 0], ["Tl", "2c", 0, 0, 0.5], ["Tl", "4h", 0, 0.3619, 0.5], ["Np", "2b", 0, 0.5, 0], ["O", "4i", 0.3354, 0, 0.2382], ["O", "8j", 0.1823, 0.3935, 0.1806]], "relaxed_in": "r²SCAN", "starting_structure": "a calculated one from the Alexandria database"}, "ground_state": {"method": "r²SCAN", "program": "our DFT code", "energy_above_hull_meV_per_atom": 65, "magnetic_order": "none"}, "run_times": {"this_property": ["Our DFT code, r²SCAN single point with Bader charges (12 atoms, 135 k-points): 42 s on 4 vCPUs (Intel Xeon)."]}}